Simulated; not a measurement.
{"formula": "Al2Si2O7", "space_group": "C2/m", "property": "point defect", "of": {"defect": "O vacancy", "site": ["O", "2c", 0, 0, 0.5]}, "method": {"name": "DD-RSH-CAM supercell at one k-point, with the atoms held where r²SCAN left them after a search in PBEsol, and corrected for its size", "program": "VASP 6.6.1, with our DFT code for the band gap and the permittivities, and pydefect 0.10.1 for the correction", "known_error": "Seven anion vacancies' levels were 0.2 eV from measured ones on average."}, "notes": ["Charges from +2 to 0 were calculated, in a supercell of 88 atoms whose images lie 9.7 Å apart. There, at one mean-value k-point, away from Γ, VASP relaxed nine defect structures with PBEsol, and then, with r²SCAN, the best at each charge that the defect held. A relaxation stops, often at its first step in the second functional, once it is predicted to gain under 4 meV more in the first or 8 meV in the second, and that gain is counted. One that runs out of steps may have up to 50 meV left. The size correction (after Kumagai and Oba) uses a static permittivity of 7.7 to 18.7 by axis. Of three sites it is on the one that is lowest at a charge of +2, by 0.34 and 1.15 eV in PBEsol. Its other charges were started only there, and on another site its levels may differ.", "In our tests on nine oxides of Zn, Cd or main-group metals, DD-RSH-CAM's gap was always wider than the measured one, by 0.7 eV on average. So this gap may be too wide, and levels may lie nearer one edge or both than is given.", "The remaining notes are on the crystal's structure and ground state.", "The gap in r²SCAN is typically 20 to 30% too narrow, by our tests."], "caution": "Some of these results are doubtful; see the notes after them.", "structure": {"cell": {"a": 6.014, "b": 7.963, "c": 4.63, "beta": 104.07}, "sites": [["Al", "4g", 0, 0.3137, 0], ["Si", "4i", 0.233, 0, 0.4004], ["O", "2c", 0, 0, 0.5], ["O", "4i", 0.413, 0, 0.7333], ["O", "8j", 0.2307, 0.1702, 0.2038]], "relaxed_in": "r²SCAN", "starting_structure": "a calculated one from the Open Quantum Materials Database"}, "values": {"host_band_gap_eV": 9.52, "stable_charges": [2, 0], "further_charges_may_be_stable": true, "transition_levels": [{"charges": "+2/0", "above_valence_band_eV": 5.62, "below_conduction_band_eV": 3.9}]}, "ground_state": {"method": "r²SCAN", "program": "our DFT code", "energy_above_hull_meV_per_atom": 81, "magnetic_order": "none"}, "notes_on_the_results": {"notes": ["The perfect crystal gains by a distortion that a defect or a carrier set off in another calculation, so it is probably unstable at 0 K, and these numbers are for the undistorted form.", "VASP then ran DD-RSH-CAM on three of the defect's structures and on the perfect cell, with the atoms held. Those are the states that were stable in r²SCAN or might become so, and the hybrid hasn't tested any other charge. The valence-band top is the perfect cell's highest level, moved by r²SCAN's step from its k-point to the true top, and the gap of 9.5 eV is DD-RSH-CAM's by our DFT code. DD-RSH-CAM's share of exact exchange falls from 100% at short range to 35% at long range, which is the inverse of the crystal's electronic permittivity, and is half way between at 0.3 Å.", "As the Fermi level rises through the gap, the defect's charge goes from +2 to 0. (+2/0) lies 5.62 eV above the valence-band top and 3.90 eV below the conduction-band bottom. It takes more than one electron at once (negative U), and there the charge +1 lies 1.14 eV higher. No negative state was found to be stable in the gap.", "Counting from the valence-band top, the study from r²SCAN's energies, in HSE06's gap of 7.3 eV, has (+2/0) at 3.90 eV. That puts (+2/0) 3.40 eV below HSE06's conduction-band bottom.", "At a charge of +2, its 2 nearest Si (at first 1.58 Å away) move about 0.25 Å outwards. At a charge of 0, its 2 nearest Si (at first 1.58 Å away) move about 0.4 Å inwards.", "At a charge of 0, DD-RSH-CAM leaves a force of 0.8 eV/Å, net of any in the perfect cell, on an atom, so that state might gain up to some tenths of an eV by relaxing.", "No run was made at a negative charge, since the search stops where PBEsol shows no level of the defect's own for more electrons, so such a state isn't ruled out.", "The remaining notes are on the crystal's structure and ground state.", "Another structure of this formula, one from the Materials Project in space group C2/c, lies 73 meV per atom below the crystal."]}, "run_times": {"this_property": ["Our DFT code, r²SCAN DFPT permittivity and Born charges with their ground state (11 atoms, 80 k-points, further k-points of its own for the field's response): 8 s on 16 vCPUs (Intel Xeon).", "Our DFT code, RPA@r²SCAN dielectric matrix at one q-point with its ground state (11 atoms, 5 k-points, 965 empty bands, 150 eV screening cutoff): 6 s on 16 vCPUs (AMD EPYC).", "Our DFT code, DD-RSH-CAM single point (11 atoms, 48 k-points): 20 s on 16 vCPUs (Intel Xeon).", "Our DFT code, DD-RSH-CAM's screened stand-in single point with band energies (11 atoms, 48 k-points, bands at 1 k-point): 12 s on 16 vCPUs (AMD EPYC).", "Our DFT code, r²SCAN single point (11 atoms, 80 k-points): 5 s on 4 vCPUs (AMD EPYC).", "Our DFT code, HSE06 single point with band energies (11 atoms, 48 k-points, bands at 1 k-point): 17 s on 16 vCPUs (AMD EPYC).", "Our DFT code, r²SCAN single point with band energies (11 atoms, 192 k-points, bands at 4 k-points): 8 s on 4 vCPUs (AMD EPYC).", "Our DFT code, r²SCAN DFPT Γ-point phonons, permittivity and Born charges with their ground state (11 atoms, 80 k-points, further k-points of its own for the field's response): 12 s on 16 vCPUs (AMD EPYC).", "pydefect, finite-size charge corrections, 10 runs: 2 to 3 s each on 4 vCPUs (AMD EPYC), summing to 29 s.", "Its runs, timed or not, include those on the perfect crystal, and the semilocal search for the defect's structures."]}}